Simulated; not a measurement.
{"formula": "C34H18O2", "space_group": "C2", "property": "band gap", "method": {"name": "HSE06, without phonons or spin–orbit coupling, but for the values that name the coupling", "program": "dft", "known_error": ""}, "notes": ["HSE06's band edges were sought on its k-mesh, at points where the ground state's bands lie at or near their edges, and where its own levels pointed to a narrower gap. So a place that symmetry doesn't fix is usually taken from those bands, and is only rough.", "Coordinates of k are in the reciprocal axes of the conventional cell."], "structure": {"cell": {"a": 13.468, "b": 6.372, "c": 12.624, "beta": 102.21}, "sites": [["C", "4c", 0.0208, 0, 0.1346], ["C", "4c", 0.0533, 0.3143, 0.031], ["C", "4c", 0.0534, 0.838, 0.2058], ["C", "4c", 0.0885, 0.1499, 0.1067], ["C", "4c", 0.1119, 0.0588, 0.6084], ["C", "4c", 0.1201, 0.4694, 0.0156], ["C", "4c", 0.1465, 0.8776, 0.5649], ["C", "4c", 0.1574, 0.8187, 0.2486], ["C", "4c", 0.1695, 0.3944, 0.7219], ["C", "4c", 0.1774, 0.4729, 0.3602], ["C", "4c", 0.1836, 0.1943, 0.6656], ["C", "4c", 0.1943, 0.1388, 0.1572], ["C", "4c", 0.2121, 0.6517, 0.3177], ["C", "4c", 0.2225, 0.465, 0.0711], ["C", "4c", 0.2266, 0.9646, 0.225], ["C", "4c", 0.2402, 0.8015, 0.8613], ["C", "4c", 0.2499, 0.3363, 0.4196], ["H", "4c", 0.0004, 0.7252, 0.2264], ["H", "4c", 0.0593, 0.015, 0.9015], ["H", "4c", 0.0315, 0.092, 0.5987], ["H", "4c", 0.0935, 0.5952, 0.9589], ["H", "4c", 0.0928, 0.7665, 0.5195], ["H", "4c", 0.0969, 0.4368, 0.3464], ["H", "4c", 0.1616, 0.7966, 0.8189], ["H", "4c", 0.2249, 0.1937, 0.4527], ["H", "4c", 0.2282, 0.0934, 0.941], ["O", "4c", 0.0882, 0.477, 0.7242]], "relaxed_in": "r²SCAN+rVV10", "starting_structure": "a measured one from the Crystallography Open Database"}, "values": {"band_gap_eV": 2.45, "gap_type": "indirect", "valence_top_at": "zone-boundary point k = (1, 0, −0.5)", "conduction_bottom_at": "near k = (0.92, 0.4, −0.54)", "least_direct_gap_eV": 2.6, "least_direct_gap_at": "zone-boundary point k = (0, 0, 0.5)", "band_gap_with_spin_orbit_eV": 2.45}, "ground_state": {"method": "r²SCAN+rVV10", "program": "dft", "energy_above_hull_meV_per_atom": 194, "band_gap_eV": 1.83, "magnetic_order": "none"}, "notes_on_the_results": {"notes": ["Spin–orbit coupling doesn't change the gap in r²SCAN on this structure, and so is taken not to change HSE06's.", "The remaining notes are on the crystal's structure and ground state.", "Its volume ends 6% smaller than in the measured structure from which it began. The calculation leaves out thermal and zero-point expansion."]}, "run_times": {"this_property": ["HSE06 single point with band energies (54 atoms, 24 k-points, bands at 4 k-points): 30 s on 32 vCPUs (AMD EPYC).", "r²SCAN single point, 2 runs (54 atoms): 10 s (24 k-points) and 16 s (72 k-points) on 16 vCPUs (AMD EPYC).", "r²SCAN single point with band energies, 3 runs (54 atoms, 24 k-points): from 16 s (bands at 15 k-points) to 31 s (bands at 62 k-points) on 16 vCPUs (AMD EPYC), summing to 69 s.", "r²SCAN+SOC single point with band energies (54 atoms, 24 k-points, with a search for the band edges over many further k-points): 1.9 min on 16 vCPUs (AMD EPYC).", "Together these used 72 vCPU-minutes.", "Of these, the runs added for a study of the band edges with spin–orbit coupling (methods run: r²SCAN, r²SCAN+SOC) used 56 vCPU-minutes.", "A calculation may also rest on runs that weren't added for it."]}}